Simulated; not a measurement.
{"formula": "Y2Ni2In", "space_group": "P4/mbm", "property": "surface energy and work function", "of": {"face": "(2 0 1)", "termination": "Ni, with Y at 0.23 Å beneath it as cut"}, "method": {"name": "r²SCAN on a slab", "program": "dft", "known_error": "In our r²SCAN tests, work functions were 0.2 eV too low on average and up to 0.7 (37 faces of 16 crystals), and five elements' mean surface energies within 21% of measurement; compounds' are untested."}, "notes": ["The slab has no spin, so any moment that Ni would take up at the face is left out.", "The surface stress is rough: in our test on one face of a metal, it went from 0.8 to 1.9 N/m with the mesh and the thickness.", "The slab is bare and stoichiometric. A learned potential (PET-OMat) chose its cut and starting positions, from which r²SCAN relaxed it. A reconstruction may have been missed, and no other thickness was tried.", "The remaining notes are on the crystal's structure and ground state.", "A real form can lie above another if it is made at high pressure or temperature. DFT can also misrank two forms, as r²SCAN puts rutile above anatase, and hcp Co above bcc."], "structure": {"cell": {"a": 7.374, "c": 3.656}, "sites": [["Y", "4g", 0.1776, 0.6776, 0], ["Ni", "4h", 0.3833, 0.8833, 0.5], ["In", "2b", 0, 0, 0.5]], "relaxed_in": "r²SCAN", "starting_structure": "a calculated one from the Materials Project", "slab": {"atoms": 40, "thickness_A": 10.4, "surface_cell": {"a": 7.37, "b": 10.38, "gamma": 90.0}}}, "values": {"surface_energy_J_per_m2": 1.19, "work_function_eV": 3.53, "tensile_surface_stress_averaged_over_directions_N_per_m": 1.0, "outer_atoms_move_out_from_slab_middle_A": {"Ni": -0.28}}, "ground_state": {"method": "r²SCAN", "program": "dft", "energy_above_hull_meV_per_atom": 34, "magnetic_order": "none"}, "notes_on_the_results": {"notes": ["The cut breaks 15.7 Y–Ni (2.82 to 2.87 Å), 10.4 Y–In (3.27 Å), 5.2 Ni–In (2.95 Å), 5.2 Y–Y (3.66 Å) and 2.6 In–In (3.66 Å) bonds per nm², for the two new faces together.", "The remaining notes are on the crystal's structure and ground state.", "The crystal lies 34 meV per atom above another structure of this formula, one from the Materials Project in space group Cmmm."]}, "run_times": {"this_property": ["The learned potential PET-OMat, first guess at the structure, which DFT may not use (10 atoms): 9 s on 4 vCPUs (AMD EPYC).", "The learned potential PET-OMat, screening and relaxations of candidate slabs, 3 runs (at most 112 atoms): from 33 s (1 face) to 4.9 min (10 faces) on 16 vCPUs (AMD EPYC), summing to 6.6 min.", "r²SCAN relaxation in a fixed cell, 4 runs (cell with vacuum, 5 steps): from 33 s (20 atoms, 50 k-points) to 67 s (30 atoms, 40 k-points) on 16 vCPUs (AMD EPYC), summing to 3.5 min.", "r²SCAN single point, 7 runs: from 26 s (10 atoms, 1,080 k-points) to 88 s (40 atoms, 48 k-points, cell with vacuum) on 16 vCPUs (AMD EPYC), summing to 5.5 min.", "Together these used 4.2 vCPU-hours.", "These runs were for 4 cuts of its faces together."]}}